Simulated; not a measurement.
{"formula": "Tl5BiF8", "space_group": "R-3m", "property": "relaxed structure and formation energy", "method": {"name": "r²SCAN", "program": "dft", "known_error": "On oxides and halides in our tests, it missed measured formation enthalpies by 0.07 eV per atom and volumes by 1% on average. Its competing phases and elements may have used any of our builds. Put on one zero, their energies agreed within 0.13 meV per atom in nine of ten, but about one magnetic run in fifty ended in another state."}, "notes": ["A learned potential took the relaxation's first steps, and DFT finished it. No distortion of lower symmetry was looked for, except any that an order of spins or orbitals brings, so the crystal may be unstable against one.", "The values with spin–orbit coupling rest on a further run, with no atom moved. All the others leave it out. In our tests on four compounds of Pb, formation energies lay 0.12 eV per atom below measured enthalpies on average without the coupling, and 0.03 below with it.", "The hull is built from a list of measured and predicted phases of these elements, in the same method. Most of those were relaxed by a learned potential and then loosely by DFT, which in a few left the potential's cell as it was.", "Without spin–orbit coupling, which lowers free atoms of Tl, Pb, Bi and Po, the cohesive energy is too high.", "A label such as Tl1 counts that element's sites, in the structure's order.", "The formation energy is relative to hcp Tl, rhombohedral Bi and F₂ molecules.", "Without spin–orbit coupling, the gap in r²SCAN of a compound of Pb, Bi or Po can be far wider than the real one, as it is in PbTe and Bi₂Te₃.", "With spin–orbit coupling a gap in r²SCAN is usually too narrow, so it needn't be nearer the real one than the gap without."], "structure": {"cell": {"a": 7.82, "c": 19.325}, "sites": [["Tl", "6c", 0, 0, 0.3703], ["Tl", "9d", 0.5, 0, 0.5], ["Bi", "3a", 0, 0, 0], ["F", "6c", 0, 0, 0.2452], ["F", "18h", 0.1364, 0.8636, 0.0688]], "relaxed_in": "r²SCAN", "before_relaxation": {"source": "a calculated one from the Alexandria database", "space_group": "C2/m", "cell": {"a": 13.699, "b": 8.007, "c": 8.007, "beta": 125.02}, "sites": [["Tl", "2a", 0, 0, 0], ["Tl", "4e", 0.25, 0.25, 0], ["Tl", "4i", 0.3691, 0, 0.6039], ["Bi", "2c", 0, 0, 0.5], ["F", "4i", 0.2048, 0, 0.7053], ["F", "4i", 0.2452, 0, 0.2312], ["F", "8j", 0.0011, 0.2022, 0.2975]]}}, "values": {"formation_energy_eV_per_atom": -2.017, "energy_above_hull_meV_per_atom": 85, "cohesive_energy_eV_per_atom": 3.43, "band_gap_eV": 3.66, "gap_is_direct": true, "least_direct_gap_eV": 3.66, "density_g_per_cm3": 6.73, "volume_Å3_per_atom": 24.37, "magnetic_order": "none", "formation_energy_with_spin_orbit_eV_per_atom": -1.908, "band_gap_with_spin_orbit_eV": 3.29, "least_direct_gap_with_spin_orbit_eV": 3.29, "dimensions_of_bonding": 3, "is_polar": false, "nearest_neighbours_Å": {"Bi–F": 2.28, "Tl–F": 2.42}, "neighbours": {"Tl1": "4 F (1 at 2.42 and 3 at 2.74 Å) [TlF₄, with angles of 103 and 115°]", "Tl2": "6 F (2 at 2.72 and 4 at 2.81 Å) [TlF₆ octahedron, angles 69 to 111°]", "Bi": "6 F at 2.28 Å [BiF₆ octahedron]", "F1": "4 Tl (1 at 2.42 and 3 at 2.72 Å)", "F2": "1 Bi at 2.28 Å and 3 Tl (1 at 2.74 and 2 at 2.81 Å)"}, "shortest_distances_of_other_pairs_Å": {"Tl–Tl": 3.91, "Tl–Bi": 3.93}, "lowest_mixture_of_other_formulas": [{"formula": "TlF", "space_group": "Pbcm", "share_of_atoms": 0.571, "formation_energy_eV_per_atom": -1.882, "structure_is_from": "the Materials Project"}, {"formula": "TlBiF4", "space_group": "P2_1/c", "share_of_atoms": 0.429, "formation_energy_eV_per_atom": -2.395, "structure_is_by_analogy": true}], "energy_above_that_mixture_meV_per_atom": 85}, "notes_on_the_results": {"notes": ["The crystal's relaxation began in space group C2/m with 14 atoms in the primitive cell, and ended within 0.03 Å of the higher symmetry of space group R-3m.", "Through its 4 F, Tl1 shares corners with 9 Tl (Tl–F–Tl 114 to 124°) and 3 Bi. Through its 6 F, Tl2 shares edges with 4 Tl and 2 Bi, and corners with 6 Tl (Tl–F–Tl 114 to 124°). Through its 6 F, Bi shares edges with 6 Tl, and corners with 6 Tl.", "No other structure of this formula was found to lie lower.", "No moments survive from a start with parallel spins.", "The band gap is direct, at Γ."]}, "run_times": {"relaxation_and_ground_state": ["The learned potential PET-MAD, first guess at the structure, which DFT may not use (14 atoms): 11 s on 4 vCPUs (AMD EPYC).", "r²SCAN single point, 2 runs (14 atoms): 8 s (16 k-points) and 17 s (3×3×3 k-mesh, spin-polarised) on 4 vCPUs (Intel Xeon).", "r²SCAN relaxation, 2 runs (14 atoms): 9 s (5×5×5 k-mesh, 2 steps) and 12 s (3×3×3 k-mesh, 9 steps) on 16 vCPUs (Intel Xeon).", "r²SCAN single point with band energies (14 atoms, 3×3×3 k-mesh, bands at 80 k-points): 11 s on 16 vCPUs (Intel Xeon).", "r²SCAN single point with band energies (14 atoms, 3×3×3 k-mesh, bands at 5 k-points): 10 s on 4 vCPUs (Intel Xeon).", "r²SCAN+SOC single point with band energies, 2 runs (14 atoms, 16 k-points): 9 s (bands at 11 k-points) and 20 s (with a search for the band edges over many further k-points) on 16 vCPUs.", "Together these used 19 vCPU-minutes."]}}